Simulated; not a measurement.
{"formula": "YbIn3", "space_group": "Pm-3m", "property": "sound speeds, the Debye temperature, and rough estimates of the thermal conductivity", "method": {"name": "Christoffel's equation for sound, starting from the crystal as relaxed in optB86b-vdW", "program": "VASP 6.6.1", "run_in": "optB86b-vdW", "by_quantity": ["Debye temperature, longitudinal speed of sound, transverse speed of sound: optB86b-vdW, from the elastic constants"], "in_general": "The elastic constants, from strained cells in the ground state's own method, give the speeds and the Debye temperature. Cahill's model gives the conductivity of a glass, and Slack's formula a rough one for the crystal, with no scattering calculated and the anharmonicity guessed from Poisson's ratio. In our test on 51 measured crystals, with r²SCAN's elastic constants, Slack's was typically off by a factor of 2.6, either way. The ground state's own program gives the stresses. Our own scripts fit the elastic constants to them, and apply the published formulas."}, "structure": {"cell": {"a": 4.601}, "sites": [["Yb", "1a", 0, 0, 0], ["In", "3c", 0, 0.5, 0.5]], "relaxed_in": "optB86b-vdW", "starting_structure": "a measured one from the Crystallography Open Database"}, "values": {"longitudinal_sound_speed_of_a_polycrystal_in_km/s": 3.17, "shear_sound_speed_of_a_polycrystal_in_km/s": 1.84, "Debye_mean_of_the_sound_speeds_in_km/s": 2.04, "highest_sound_speed_in_any_direction_in_km/s": 3.27, "lowest_sound_speed_in_any_direction_in_km/s": 1.66, "acoustic_impedance_of_a_polycrystal_in_MRayl": 28.0, "Debye_temperature_from_the_elastic_constants_in_K": 209, "least_lattice_thermal_conductivity_at_300_K_by_Cahill's_model_in_W/(m_K)": 0.44, "lattice_thermal_conductivity_at_300_K_by_Slack's_formula_in_W/(m_K)": null}, "notes_on_the_results": {"notes": ["Sound, from the elastic constants by VASP's optB86b-vdW: in a polycrystal 3.17 km/s lengthwise and 1.84 in shear, from a bulk modulus of 48.8 GPa, a shear modulus of 29.8 GPa and a density of 8.82 g/cm³. Its acoustic impedance is 28.0 MRayl.", "The three waves' speeds in km/s are 3.03, 1.97 and 1.97 along a. Over all directions they range from 1.66 to 3.27.", "Debye temperature: 209 K, from a mean speed of 2.04 km/s, which is over the single crystal's directions and weights the slowest waves most.", "Cahill's model gives 0.44 W/(m K) at 300 K for the conductivity that its lattice would have as a glass, which is roughly the least that it could have.", "In optB86b-vdW it is a metal, whose electrons carry and scatter heat, so Slack's estimate is left out."]}, "run_times": {"this_calculation": ["The learned potential PET-OMat, finite-difference Hessian to precondition DFT's relaxation, 2 runs (4 atoms): 1 s each on 4 vCPUs (Intel Xeon).", "VASP, optB86b-vdW relaxation in a fixed cell for the elastic constants, 2 runs (4 atoms, 16×16×16 k-mesh, 1 step): 7.7 to 8.5 min each on 16 vCPUs.", "Together these used 4.3 vCPU-hours."]}}